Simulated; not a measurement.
{"formula": "TiRhAs", "space_group": "Pnma", "property": "shifts of the vibrations at Γ with pressure", "method": {"name": "harmonic modes at Γ, from force constants by perturbation theory in r²SCAN, in cells with 2% less and more volume, with the shape and atoms relaxed", "program": "The DFT code, with our own scripts for the modes and their slopes", "known_error": "In our only test on a metal, Sb, the slope was nearly twice the measured one, while in 14 insulators without moments, half of 62 measured slopes, all under 10 cm⁻¹ per GPa, were met within 0.4."}, "notes": ["A Grüneisen parameter is −d ln ν/d ln V, and a slope is that times the frequency over the bulk modulus, both at zero pressure and 0 K.", "In our tests, two codes' Grüneisen parameters differed by up to 0.15 for lines above 170 cm⁻¹, and mostly by up to 0.4 for those from 90 to 150, and none under 90 was compared. For a line near 90 cm⁻¹ that pressure softens fast, they were −5.9 and −4.4.", "In our tests on 20 non-magnetic metals in r²SCAN, 1.5 times the k-points along each axis changed the highest line's Grüneisen parameter by 3% or less in 18, and by 10 and 14% in the other two.", "The k-points can move a metal's low modes far: in our tests a denser mesh raised one by half in one metal, and made a large imaginary one real in another.", "The remaining notes are on the crystal's structure and ground state.", "A real form can lie above another if it is made at high pressure or temperature. DFT can also misrank two forms, as r²SCAN puts rutile above anatase, and hcp Co above bcc."], "caution": "Some of these results are doubtful; see the notes after them.", "values": {"highest_mode_slope_cm-1_per_GPa": 3.0, "highest_mode_gruneisen_parameter": 1.84, "least_gruneisen_parameter_of_modes_from_50_cm-1": 1.6, "modes": [{"frequency_cm-1": 74, "symmetry": "Au", "allowed_in": "neither Raman nor infrared", "gruneisen_parameter": 3.4, "slope_cm-1_per_GPa": 1.3, "kinetic_energy_and_motion": "Rh 76%, As 24%"}, {"frequency_cm-1": 110, "symmetry": "Ag", "allowed_in": "Raman", "gruneisen_parameter": 1.9, "slope_cm-1_per_GPa": 1.1, "kinetic_energy_and_motion": "Rh 49%, As 41%"}, {"frequency_cm-1": 111, "symmetry": "B1u", "allowed_in": "infrared", "gruneisen_parameter": 1.6, "slope_cm-1_per_GPa": 0.9, "kinetic_energy_and_motion": "Rh 67%, As 25%"}, {"frequency_cm-1": 113, "symmetry": "B1g", "allowed_in": "Raman", "gruneisen_parameter": 2.1, "slope_cm-1_per_GPa": 1.2, "kinetic_energy_and_motion": "As 46%, Rh 36%, Ti 19%"}, {"frequency_cm-1": 119, "symmetry": "B3u", "allowed_in": "infrared", "gruneisen_parameter": 2.1, "slope_cm-1_per_GPa": 1.3, "kinetic_energy_and_motion": "Rh 64%, As 27%"}, {"frequency_cm-1": 135, "symmetry": "Ag", "allowed_in": "Raman", "gruneisen_parameter": 1.7, "slope_cm-1_per_GPa": 1.2, "kinetic_energy_and_motion": "As 46%, Rh 32%, Ti 22%"}, {"frequency_cm-1": 142, "symmetry": "B3g", "allowed_in": "Raman", "gruneisen_parameter": 2.1, "slope_cm-1_per_GPa": 1.6, "kinetic_energy_and_motion": "Rh 62%, As 38%"}, {"frequency_cm-1": 147, "symmetry": "B2g", "allowed_in": "Raman", "gruneisen_parameter": 2.3, "slope_cm-1_per_GPa": 1.8, "kinetic_energy_and_motion": "Rh 85%"}, {"frequency_cm-1": 158, "symmetry": "B2g", "allowed_in": "Raman", "gruneisen_parameter": 2.1, "slope_cm-1_per_GPa": 1.7, "kinetic_energy_and_motion": "Rh 53%, As 42%"}, {"frequency_cm-1": 165, "symmetry": "B2u", "allowed_in": "infrared", "gruneisen_parameter": 3.2, "slope_cm-1_per_GPa": 2.7, "kinetic_energy_and_motion": "Ti 52%, Rh 44%"}, {"frequency_cm-1": 170, "symmetry": "B1u", "allowed_in": "infrared", "gruneisen_parameter": 2.55, "slope_cm-1_per_GPa": 2.2, "kinetic_energy_and_motion": "Rh 48%, As 28%, Ti 25%"}, {"frequency_cm-1": 172, "symmetry": "Au", "allowed_in": "neither Raman nor infrared", "gruneisen_parameter": 2.84, "slope_cm-1_per_GPa": 2.5, "kinetic_energy_and_motion": "Ti 94%"}, {"frequency_cm-1": 174, "symmetry": "B1g", "allowed_in": "Raman", "gruneisen_parameter": 2.35, "slope_cm-1_per_GPa": 2.1, "kinetic_energy_and_motion": "Ti 57%, Rh 42%"}, {"frequency_cm-1": 177, "symmetry": "Ag", "allowed_in": "Raman", "gruneisen_parameter": 1.83, "slope_cm-1_per_GPa": 1.7, "kinetic_energy_and_motion": "Rh 74%"}, {"frequency_cm-1": 177, "symmetry": "B3u", "allowed_in": "infrared", "gruneisen_parameter": 2.34, "slope_cm-1_per_GPa": 2.1, "kinetic_energy_and_motion": "Rh 51%, Ti 32%, As 17%; stretches Rh–As"}, {"frequency_cm-1": 189, "symmetry": "B3g", "allowed_in": "Raman", "gruneisen_parameter": 2.67, "slope_cm-1_per_GPa": 2.6, "kinetic_energy_and_motion": "Ti 92%"}, {"frequency_cm-1": 197, "symmetry": "B2g", "allowed_in": "Raman", "gruneisen_parameter": 2.0, "slope_cm-1_per_GPa": 2.0, "kinetic_energy_and_motion": "Ti 57%, Rh 25%, As 18%"}, {"frequency_cm-1": 205, "symmetry": "B3u", "allowed_in": "infrared", "gruneisen_parameter": 2.34, "slope_cm-1_per_GPa": 2.5, "kinetic_energy_and_motion": "Ti 71%, Rh 26%"}, {"frequency_cm-1": 215, "symmetry": "Ag", "allowed_in": "Raman", "gruneisen_parameter": 2.3, "slope_cm-1_per_GPa": 2.6, "kinetic_energy_and_motion": "Ti 78%, Rh 20%"}, {"frequency_cm-1": 220, "symmetry": "B1u", "allowed_in": "infrared", "gruneisen_parameter": 2.34, "slope_cm-1_per_GPa": 2.7, "kinetic_energy_and_motion": "Ti 72%, Rh 18%"}, {"frequency_cm-1": 220, "symmetry": "B2g", "allowed_in": "Raman", "gruneisen_parameter": 1.95, "slope_cm-1_per_GPa": 2.2, "kinetic_energy_and_motion": "As 52%, Ti 29%, Rh 19%; stretches Rh–As"}, {"frequency_cm-1": 230, "symmetry": "B2g", "allowed_in": "Raman", "gruneisen_parameter": 2.19, "slope_cm-1_per_GPa": 2.6, "kinetic_energy_and_motion": "Ti 71%, As 20%"}, {"frequency_cm-1": 246, "symmetry": "Au", "allowed_in": "neither Raman nor infrared", "gruneisen_parameter": 1.99, "slope_cm-1_per_GPa": 2.5, "kinetic_energy_and_motion": "As 71%, Rh 24%; stretches Rh–As"}, {"frequency_cm-1": 251, "symmetry": "B3u", "allowed_in": "infrared", "gruneisen_parameter": 2.06, "slope_cm-1_per_GPa": 2.7, "kinetic_energy_and_motion": "Ti 50%, As 49%"}, {"frequency_cm-1": 257, "symmetry": "B3g", "allowed_in": "Raman", "gruneisen_parameter": 2.05, "slope_cm-1_per_GPa": 2.7, "kinetic_energy_and_motion": "As 57%, Rh 35%; stretches Rh–As"}, {"frequency_cm-1": 259, "symmetry": "Ag", "allowed_in": "Raman", "gruneisen_parameter": 2.14, "slope_cm-1_per_GPa": 2.9, "kinetic_energy_and_motion": "Ti 59%, As 39%"}, {"frequency_cm-1": 262, "symmetry": "B2u", "allowed_in": "infrared", "gruneisen_parameter": 2.0, "slope_cm-1_per_GPa": 2.7, "kinetic_energy_and_motion": "As 63%, Ti 27%; stretches Rh–As"}, {"frequency_cm-1": 266, "symmetry": "B1u", "allowed_in": "infrared", "gruneisen_parameter": 1.91, "slope_cm-1_per_GPa": 2.6, "kinetic_energy_and_motion": "Ti 64%, As 36%"}, {"frequency_cm-1": 268, "symmetry": "B3u", "allowed_in": "infrared", "gruneisen_parameter": 1.97, "slope_cm-1_per_GPa": 2.7, "kinetic_energy_and_motion": "As 71%, Ti 17%; stretches Rh–As"}, {"frequency_cm-1": 282, "symmetry": "B1g", "allowed_in": "Raman", "gruneisen_parameter": 2.21, "slope_cm-1_per_GPa": 3.2, "kinetic_energy_and_motion": "As 53%, Ti 25%, Rh 22%; stretches Rh–As"}, {"frequency_cm-1": 283, "symmetry": "B1u", "allowed_in": "infrared", "gruneisen_parameter": 1.92, "slope_cm-1_per_GPa": 2.8, "kinetic_energy_and_motion": "As 69%, Rh 21%; stretches Rh–As"}, {"frequency_cm-1": 291, "symmetry": "Ag", "allowed_in": "Raman", "gruneisen_parameter": 1.98, "slope_cm-1_per_GPa": 3.0, "kinetic_energy_and_motion": "As 57%, Rh 23%, Ti 20%; stretches Rh–As"}, {"frequency_cm-1": 309, "symmetry": "B2g", "allowed_in": "Raman", "gruneisen_parameter": 1.84, "slope_cm-1_per_GPa": 3.0, "kinetic_energy_and_motion": "As 57%, Ti 34%; stretches Rh–As"}], "bulk_modulus_GPa": 193, "percent_change_of_axes_for_1_percent_of_volume": {"a": 0.42, "b": 0.33, "c": 0.26}}, "structure": {"cell": {"a": 6.363, "b": 3.811, "c": 7.392}, "sites": [["Ti", "4c", 0.0318, 0.25, 0.1821], ["Rh", "4c", 0.1427, 0.25, 0.5643], ["As", "4c", 0.2485, 0.25, 0.8783]], "relaxed_in": "r²SCAN", "starting_structure": "a measured one from the Crystallography Open Database"}, "ground_state": {"method": "r²SCAN", "program": "dft", "energy_above_hull_meV_per_atom": 53, "magnetic_order": "none"}, "notes_on_the_results": {"notes": ["If it's really a metal, free electrons largely hide the infrared lines.", "A separate calculation of its harmonic spectrum, by frozen waves, found no imaginary mode at its own wavevectors.", "The remaining notes are on the crystal's structure and ground state.", "The crystal lies 53 meV per atom above another structure of this formula, one from OQMD in space group F-43m.", "The ground state's bands, in r²SCAN, touch or overlap only slightly, and that functional can close a real gap."]}, "run_times": {"this_property": ["r²SCAN relaxation in a fixed cell, 6 runs (12 atoms, 500 k-points): from 18 s to 43 s (both of those: 3 steps) on 16 vCPUs, summing to 2.7 min.", "r²SCAN DFPT Γ-point phonons with their ground state, 3 runs (12 atoms, 500 k-points): 53 to 68 min each on 16 vCPUs (Intel Xeon), summing to 2.9 h.", "Together these used 47 vCPU-hours."]}}